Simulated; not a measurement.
{"formula": "SmHoO2Se", "space_group": "P2_1/m", "property": "band gap", "method": {"name": "HSE06, without phonons or spin–orbit coupling", "program": "our DFT code", "known_error": "In our tests on six semiconductors with 4f electrons in the core, HSE06's gap was narrower than the measured one, mostly an edge of absorption, by 0.35 eV on average and by up to 0.6."}, "notes": ["HSE06's band edges were sought on its k-mesh, at points where the ground state's bands lie at or near their edges, and where its own levels pointed to a narrower gap. So a place that symmetry doesn't fix is usually taken from those bands, and is only rough.", "Real 4f levels can lie within the gap, and absorb light below it.", "Coordinates of k are in the reciprocal axes of the conventional cell.", "The remaining notes are on the crystal's structure and ground state.", "Sm and Ho are calculated as trivalent, with their 4f electrons held in the core, so those moments and levels are left out. Their PAW files are pslibrary's, regenerated with an added f projector that was set by agreement with VASP.", "Sm's empty 4f level may really lie below the conduction band, and narrow the gap."], "structure": {"cell": {"a": 6.516, "b": 4.024, "c": 7.626, "beta": 107.74}, "sites": [["Sm", "2e", 0.1871, 0.25, 0.4268], ["Ho", "2e", 0.1731, 0.25, 0.9184], ["O", "2e", 0.9828, 0.25, 0.6274], ["O", "2e", 0.9855, 0.25, 0.1146], ["Se", "2e", 0.5471, 0.25, 0.2552]], "relaxed_in": "r²SCAN", "starting_structure": "a calculated one from the Alexandria database"}, "values": {"band_gap_eV": 3.57, "gap_type": "indirect", "valence_top_at": "near k = (0.33, 0, −0.31)", "conduction_bottom_at": "near k = (0.5, 0.43, −0.5)", "least_direct_gap_eV": 3.78, "least_direct_gap_at": "zone-boundary point k = (0.5, 0, 0)"}, "ground_state": {"method": "r²SCAN", "program": "our DFT code", "energy_above_hull_meV_per_atom": 9, "band_gap_eV": 3.07, "magnetic_order_without_4f_moments": "none"}, "run_times": {"this_property": ["Our DFT code, HSE06 single point with band energies (10 atoms, 45 k-points, bands at 8 k-points): 2.1 min on 16 vCPUs (Intel Xeon)."]}}